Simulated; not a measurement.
{"formula": "MgVAs2O7", "space_group": "P2_1/c", "property": "electric field gradients and quadrupole couplings", "method": {"name": "r²SCAN+U (U = 1 eV on V)", "program": "dft", "known_error": "In our tests on 74 crystals, none a known magnet or with a U, 83 quadrupole couplings lay typically 10% from the measured ones, but small ones can be far off, and in four salts with nearly degenerate d orbitals Fe's Mössbauer splittings were mostly 1.6 to 3 times too large."}, "notes": ["The gradients are for atoms at rest. Vzz is the tensor's principal value of largest size. A coupling is the size of eQVzz/h, for the isotope's tabulated quadrupole moment Q (Stone, IAEA, INDC(NDS)-0833, 2021). A site's number counts its element's sites in the structure's order.", "The gradients are those of the magnetic state, whose order, uneven filling of the orbitals or slight distortion can give a site a gradient or an asymmetry that the structure's symmetry forbids. Where it makes a site's atoms differ, the largest is given. An NQR line leaves out the hyperfine field of that order, which would split it.", "The remaining notes are on the crystal's structure and ground state.", "r²SCAN+U can choose the wrong magnetic order, or give one to a crystal that really has none.", "A U can give moments to a compound with one d electron that really has none, as it does the metal SrVO₃, and VO₂, whose ions really pair."], "caution": "Some of these results are doubtful; see the notes after them.", "values": {"sites": {"Mg": {"Vzz_1e21_V_per_m2": 1.42, "asymmetry": 0.99, "isotope": "25Mg", "quadrupole_coupling_size_MHz": 6.85, "highest_NQR_line_MHz": 1.82}, "V": {"Vzz_1e21_V_per_m2": 2.87, "asymmetry": 0.89, "isotope": "51V", "quadrupole_coupling_size_MHz": 3.61, "highest_NQR_line_MHz": 0.707}, "As1": {"Vzz_1e21_V_per_m2": 7.68, "asymmetry": 0.55, "Vzz_axis": "at 76° to its shortest bond (to O)", "isotope": "75As", "quadrupole_coupling_size_MHz": 57.8, "highest_NQR_line_MHz": 30.3}, "As2": {"Vzz_1e21_V_per_m2": -28.0, "asymmetry": 0.28, "Vzz_axis": "at 47° to its shortest bond (to O)", "isotope": "75As", "quadrupole_coupling_size_MHz": 211, "highest_NQR_line_MHz": 107}, "O1": {"Vzz_1e21_V_per_m2": 13.5, "asymmetry": 0.34, "isotope": "17O", "quadrupole_coupling_size_MHz": 8.36, "highest_NQR_line_MHz": 2.46}, "O2": {"Vzz_1e21_V_per_m2": 14.0, "asymmetry": 0.06, "isotope": "17O", "quadrupole_coupling_size_MHz": 8.67, "highest_NQR_line_MHz": 2.6}, "O3": {"Vzz_1e21_V_per_m2": 12.5, "asymmetry": 0.62, "isotope": "17O", "quadrupole_coupling_size_MHz": 7.71, "highest_NQR_line_MHz": 2.17}, "O4": {"Vzz_1e21_V_per_m2": 13.8, "asymmetry": 0.27, "isotope": "17O", "quadrupole_coupling_size_MHz": 8.54, "highest_NQR_line_MHz": 2.53}, "O5": {"Vzz_1e21_V_per_m2": -0.98, "asymmetry": 0.8, "isotope": "17O", "quadrupole_coupling_size_MHz": 0.606, "highest_NQR_line_MHz": 0.165}, "O6": {"Vzz_1e21_V_per_m2": 7.77, "asymmetry": 0.78, "isotope": "17O", "quadrupole_coupling_size_MHz": 4.81, "highest_NQR_line_MHz": 1.32}, "O7": {"Vzz_1e21_V_per_m2": 9.85, "asymmetry": 0.35, "isotope": "17O", "quadrupole_coupling_size_MHz": 6.09, "highest_NQR_line_MHz": 1.79}}}, "structure": {"cell": {"a": 7.809, "b": 8.01, "c": 10.544, "beta": 121.68}, "sites": [["Mg", "4e", 0.2302, 0.0732, 0.119], ["V", "4e", 0.3138, 0.0527, 0.7049], ["As", "4e", 0.0319, 0.7224, 0.7331], ["As", "4e", 0.4486, 0.7157, 0.0261], ["O", "4e", 0.0215, 0.5767, 0.6149], ["O", "4e", 0.1396, 0.6018, 0.219], ["O", "4e", 0.1773, 0.666, 0.9184], ["O", "4e", 0.1901, 0.2458, 0.7792], ["O", "4e", 0.2555, 0.1854, 0.5704], ["O", "4e", 0.4375, 0.5915, 0.6111], ["O", "4e", 0.491, 0.5892, 0.1773]], "relaxed_in": "r²SCAN+U (U = 1 eV on V)", "starting_structure": "a calculated one from the Materials Project"}, "ground_state": {"method": "r²SCAN+U", "program": "dft", "energy_above_hull_meV_per_atom": 70, "magnetic_order": "ferromagnetic", "kind_of_order_is_decided_in_this_method": false}, "notes_on_the_results": {"notes": ["By Löwdin's projections, As1's p orbital along the axis of Vzz holds 0.65 electrons, and the two across it 0.66 each on average; As2's p orbital along the axis of Vzz holds 0.94 electrons, and the two across it 0.57 each on average. These counts move charge from anions to cations, so they compare only between sites with like neighbours, and to about 0.03 electron. In our tests such counts followed large changes of a gradient, but not always those of about 10%.", "Where the asymmetry is near 1, Vzz's sign and axis say little.", "The remaining notes are on the crystal's structure and ground state.", "The magnetic order is undecided, since the lowest states are too close to rank with confidence.", "The gap depends on the order: in r²SCAN+U and on the same k-points, another state, with opposed spins and no net moment, has a gap that is 0.09 eV wider.", "The electrons with a U may settle in several states, and this is the lowest that a search found in this cell."]}, "run_times": {"this_property": ["r²SCAN+U single point with electric field gradients (44 atoms, 72 k-points, spin-polarised): 1.9 min on 16 vCPUs (Intel Xeon).", "r²SCAN+U single point (44 atoms, 72 k-points, spin-polarised): 2.5 min on 16 vCPUs (Intel Xeon).", "Together these used 71 vCPU-minutes."]}}